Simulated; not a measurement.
{"formula": "ScZrGaAl", "space_group": "P2/m", "property": "relaxed structure and formation energy", "method": {"name": "r²SCAN", "program": "dft", "known_error": "On alloys and other crystals with few anions or none in our tests, it missed measured formation enthalpies by 0.05 eV per atom and volumes by 1.5% on average. Its competing phases and elements may have used any of our builds. Put on one zero, their energies agreed within 0.13 meV per atom in nine of ten, but about one magnetic run in fifty ended in another state."}, "notes": ["A learned potential took the relaxation's first steps, and DFT finished it. No distortion of lower symmetry was looked for, except any that an order of spins or orbitals brings, so the crystal may be unstable against one.", "The hull is built from a list of measured and predicted phases of these elements, in the same method. Most of those were relaxed by a learned potential and then loosely by DFT, which in a few left the potential's cell as it was.", "In our tests the cohesive energies of 22 transition metals missed by 0.4 eV per atom on average, and a compound carries its elements' errors in proportion.", "The states at the Fermi level are averaged over about 0.1 eV.", "Our list of phases has no other structure of this formula, so none was compared."], "caution": "Some of these results are doubtful; see the notes after them.", "structure": {"cell": {"a": 5.102, "b": 3.026, "c": 5.116, "beta": 106.68}, "sites": [["Sc", "1a", 0, 0, 0], ["Zr", "1g", 0.5, 0, 0.5], ["Ga", "1e", 0.5, 0.5, 0], ["Al", "1f", 0, 0.5, 0.5]], "relaxed_in": "r²SCAN", "before_relaxation": {"source": "a calculated one from the Alexandria database", "space_group": "P2/m", "cell": {"a": 5.069, "b": 3.101, "c": 5.091, "beta": 107.61}, "sites": [["Sc", "1a", 0, 0, 0], ["Zr", "1g", 0.5, 0, 0.5], ["Ga", "1e", 0.5, 0.5, 0], ["Al", "1f", 0, 0.5, 0.5]]}}, "values": {"formation_energy_eV_per_atom": -0.522, "energy_above_hull_meV_per_atom": 108, "cohesive_energy_eV_per_atom": 4.56, "band_gap_eV": 0.0, "states_at_fermi_level_per_eV_per_atom": 0.56, "unenhanced_sommerfeld_coefficient_mJ_per_K2_per_mol_of_atoms": 1.32, "density_g_per_cm3": 5.11, "volume_Å3_per_atom": 18.91, "magnetic_order": "antiferromagnetic", "kind_of_order_is_decided_in_this_method": true, "net_moment_μB_per_formula_unit": 0.0, "dimensions_of_bonding": 3, "is_polar": false, "nearest_neighbours_Å": {"Sc–Ga": 2.97, "Zr–Al": 2.97}, "neighbours": {"Sc": "4 Ga at 2.97 Å, 4 Al at 2.97 Å, 2 Sc at 3.03 Å and 2 Zr at 3.05 Å [cuboctahedron]", "Zr": "4 Al at 2.97 Å, 4 Ga at 2.97 Å, 2 Zr at 3.03 Å and 2 Sc at 3.05 Å [cuboctahedron]", "Ga": "4 Sc at 2.97 Å, 4 Zr at 2.97 Å, 2 Ga at 3.03 Å and 2 Al at 3.05 Å [cuboctahedron]", "Al": "4 Zr at 2.97 Å, 4 Sc at 2.97 Å, 2 Al at 3.03 Å and 2 Ga at 3.05 Å [cuboctahedron]"}, "lowest_mixture_of_other_formulas": [{"formula": "Sc3Ga2", "space_group": "I4/mcm", "share_of_atoms": 0.417, "formation_energy_eV_per_atom": -0.643, "structure_is_from": "the Materials Project"}, {"formula": "Zr6Al7", "space_group": "R-3m", "share_of_atoms": 0.217, "formation_energy_eV_per_atom": -0.558, "structure_is_by_analogy": true}, {"formula": "ZrAl2", "space_group": "P6_3/mmc", "share_of_atoms": 0.2, "formation_energy_eV_per_atom": -0.607, "structure_is_from": "the Materials Project"}, {"formula": "ZrGa", "space_group": "I4_1/amd", "share_of_atoms": 0.167, "formation_energy_eV_per_atom": -0.724, "structure_is_from": "the Materials Project"}], "energy_above_that_mixture_meV_per_atom": 108}, "notes_on_the_results": {"notes": ["The formation energy is relative to hcp Sc (ferromagnetic in r²SCAN, unlike the real metal; the moments lower that metal by about 40 meV per Sc atom), ω-Zr (lower in r²SCAN than its usual form), α-Ga and fcc Al.", "DFT often gives a metal weak moments that the real one lacks, so this one's may not be real."]}, "run_times": {"relaxation_and_ground_state": ["The learned potential PET-MAD, first guess at the structure, which DFT may not use (4 atoms): 8 s on 4 vCPUs (Intel Xeon).", "r²SCAN single point, 14 runs: from 7 s (4 atoms, 384 k-points, light settings) to 28 s (8 atoms, 216 k-points, spin-polarised, light settings) on 4 vCPUs, summing to 3.6 min.", "r²SCAN single point, 2 runs (spin-polarised): 17 s (8 atoms, 1,344 k-points) and 28 s (16 atoms, 126 k-points, light settings) on 16 vCPUs (AMD EPYC).", "r²SCAN relaxation, 4 runs (spin-polarised): from 13 s (4 atoms, 480 k-points, 6 steps) to 62 s (4 atoms, 2,688 k-points, 6 steps) on 16 vCPUs (AMD EPYC), summing to 2.3 min.", "r²SCAN single point with band energies (8 atoms, 1,344 k-points, bands at 390 k-points, spin-polarised): 37 s on 16 vCPUs (Intel Xeon).", "Together these used 74 vCPU-minutes."]}}